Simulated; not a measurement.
{"formula": "ScPdZnAl", "space_group": "F-43m", "property": "orbital make-up of the electronic states", "method": {"name": "r²SCAN, with Löwdin's projections of the states", "program": "our DFT code", "known_error": "In our tests on 61 crystals, our DFT code and VASP agreed within 0.05 eV on a centre and 1 point on a share nine times in ten, but another choice of orbitals often changes a share by 10 to 60% of itself, and typically moves a centre by 0.1 eV, or by 0.3 for an early metal's d and 0.7 for a metal's p."}, "notes": ["Our DFT code projects the states on free atoms' orbitals, made orthogonal by Löwdin's method, and our own script averages over energy, so counts and shares are approximate.", "A shell's centre is the mean energy of the middle 80% of its filled states, over all its element's atoms, and its marks are the means around their 10% and 90% points. Its count includes its share of the bonds, so a formally empty shell has one too.", "In our tests against measurement (in arXiv:1505.05245 and arXiv:2007.11150), r²SCAN put the d states of Zn and Cd 1.6 to 3.2 eV too high.", "Energies are from the Fermi level, and states are counted down to −12 eV, or −17 for Sc 3d, Zn 3d and Al 3p. A shell may have gaps between its marks, so its centre is a mean and needn't be a level. Weight in a distant band can pull a mark far out, and the centre too.", "Densities of states are of both spins, and are converged to about 5%, except beside narrow peaks and in dips. Those at the Fermi level are averaged over about 0.1 eV, so beside a steep edge they take in its tail.", "The rest of the states lies in shells that aren't named, such as most elements' outer s, or in no orbital, as between the atoms. Most metals' empty p shells aren't projected on, so their neighbours' counts and shares take in part of that weight.", "The d shell of Sc is wide enough to take in part of the neighbours' states, so its weight in the filled states and at the Fermi level can be too high."], "structure": {"cell": {"a": 6.345}, "sites": [["Sc", "4a", 0, 0, 0], ["Pd", "4c", 0.25, 0.25, 0.25], ["Zn", "4d", 0.75, 0.75, 0.75], ["Al", "4b", 0.5, 0.5, 0.5]], "relaxed_in": "r²SCAN", "starting_structure": "a calculated one from the Alexandria database"}, "values": {"filled_shells": {"Sc 3d": {"electrons_per_atom": 2.1, "centre_eV": -2.15, "lower_mark_eV": -5.8, "upper_mark_eV": -0.2}, "Pd 4d": {"electrons_per_atom": 9.3, "centre_eV": -3.6, "lower_mark_eV": -4.7, "upper_mark_eV": -2.2}, "Zn 3d": {"electrons_per_atom": 9.9, "centre_eV": -7.71, "lower_mark_eV": -7.9, "upper_mark_eV": -7.5}, "Al 3p": {"electrons_per_atom": 2.9, "centre_eV": -3.01, "lower_mark_eV": -6.5, "upper_mark_eV": -0.6}}, "states_at_the_fermi_level_per_eV_per_atom": 0.4, "mean_states_per_eV_per_atom_in_ranges_from_the_fermi_level": {"−1.5 to 0 eV": 0.48, "−0.3 to 0 eV": 0.5, "0 to 0.3 eV": 0.3, "0 to 1.5 eV": 0.3}, "shares_at_the_fermi_level_percent": {"Sc 3d": 49, "Al 3p": 22, "Pd 4d": 12, "Zn 3d": 1, "the rest": 16}, "states_at_the_fermi_level_per_eV_per_atom_of_its_element": {"Sc 3d": 0.78, "Pd 4d": 0.19, "Zn 3d": 0.015, "Al 3p": 0.36}}, "ground_state": {"method": "r²SCAN", "program": "our DFT code", "energy_above_hull_meV_per_atom": 30, "magnetic_order": "none"}, "notes_on_the_results": {"notes": ["Within 1.5 eV of the Fermi level the density of states, per eV and atom and averaged over about 0.1 eV, is highest (0.52) at the lower end of that range. Within 1.5 eV of the Fermi level it is lowest (0.19) at +0.45 eV."]}, "run_times": {"this_property": ["Our DFT code, r²SCAN single point with density of states (4 atoms, 10×10×10 k-mesh, 18×18×18 k-mesh for the density of states): 18 s on 4 vCPUs (AMD EPYC)."]}}